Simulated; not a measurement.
{"material": "amorphous Hf₀.₉Tm₀.₁O₁.₉₅ on 4H-SiC", "family": "amorphous insulators on GaN and silicon carbide", "design": {"channel": "4H-SiC", "host": "Hf", "guest": "Tm", "share": 0.1, "nitrogen": 0}, "what": "one periodic stack of amorphous Hf₀.₉Tm₀.₁O₁.₉₅ and 4H-SiC(0001), with two interfaces", "formula": "Hf32Tm4C120H24O82Si120", "method": "Quenched from the melt with the learned potential PET-MAD, and partly relaxed in r²SCAN (our DFT code) with the channel's inner planes held. The barriers use this stack's line-up, HSE06 edges for the channel, and dielectric-dependent PBE0 edges for the vibrating glass. The channel is two mirrored halves, whose backs are capped with hydrogen and face each other across a gap.", "check_against_measurements": {"summary": "Barriers for holes were compared with 18 photoemission values from three groups, mostly of simple oxides on GaN. A change of insulator within one group's values was 0.63 eV off, against 1.03 eV for predicting no change, but among the metal oxides alone it was hardly better than predicting no change. Barriers for electrons failed the same check (1.6 eV off, no better than no change), and oxynitrides, the interface's own dipole and the other properties are unchecked.", "properties": {"barrier for holes": {"bar": "missed, with an error in a change of 0.63 eV, where 0.5 was allowed and predicting no change gives 1.03", "least_change_taken_as_resolved": "0.65 eV"}}, "failed": {"barrier for electrons": "an error in a change of 1.63 eV, against a bar of 0.50 and 1.60 for predicting no change"}}, "known_limit": "Against 12 measured cases on GaN and SiC, ten of this method's conduction edges were within about 0.8 eV, as often high as low. MgO's was about 3 eV too low, and that of an oxide of Al and Ti 1.5 eV too high. So a change in the barrier for electrons between insulators was no better than predicting none. Where our DFT code holds a lanthanide's 4f shell in the core, it uses pslibrary's PAW files with an added f projector. That projector was set by agreement with VASP, so a repeat in VASP isn't wholly independent.", "caveats": ["The learned potential treated Tm as Lu. DFT has Tm with its 4f shell in the core, so the edges leave out any 4f levels.", "By our own rule, a cell is partly crystallised if its cations' strongest Bragg peak is over half a perfect crystal's. Glassy ones have 0.15 to 0.4 of it, and some lie between.", "The hybrid's gaps of these glasses can miss those of real films by about 2 eV either way. Silica's is 9.9 eV against a measured 8.9 (Afanas'ev and Stesmans, 2000), and MgO's barriers on GaN are 2.3 eV for holes and 0.1 for electrons, against a measured 1.2 and 2.8 (Supardan and colleagues, 2019)."], "against_photoemission": "This very pair wasn't compared. In the check's HfO₂ on 4H-SiC, the insulator's conduction edge over the channel's valence edge is 0.23 eV above one group's measured value, and the barrier for holes is 0.57 eV above one group's measured value. This design may miss by another amount.", "quench_ps": 13.8, "partly_crystallised": false, "strongest_bragg_peak_of_the_cations": 0.241, "barriers_ev": {"electrons": 0.752, "holes": 2.236}, "r2scan_gap_at_one_k_point_ev": 3.13, "largest_force_left_ev_angstrom": 0.315, "structure_from_learned_potential": {"lattice_angstrom": [[9.228, 5.328, 0.0], [-9.228, 5.328, 0.0], [0.0, 0.0, 46.398]], "sites_fractional": [["Si", 0.9984, 0.5021, 0.5911], ["Si", 0.1668, 0.8352, 0.5905], ["Si", 0.9976, 0.9995, 0.5909], ["Si", 0.1624, 0.3309, 0.5928], ["Si", 0.3306, 0.6656, 0.5908], ["Si", 0.3331, 0.1701, 0.5891], ["Si", 0.4982, 0.5048, 0.5889], ["Si", 0.6642, 0.8351, 0.5906], ["Si", 0.5001, 0.0031, 0.5906], ["Si", 0.6646, 0.3378, 0.5898], ["Si", 0.832, 0.6682, 0.5928], ["Si", 0.8332, 0.1695, 0.5912], ["C", 0.1652, 0.6675, 0.5774], ["C", 0.3333, 0.0018, 0.5768], ["C", 0.1636, 0.1665, 0.5777], ["C", 0.3283, 0.4978, 0.5772], ["C", 0.4979, 0.8345, 0.5776], ["C", 0.4993, 0.3376, 0.576], ["C", 0.6683, 0.6704, 0.5772], ["C", 0.8323, 0.0024, 0.5775], ["C", 0.6674, 0.1702, 0.5775], ["C", 0.8327, 0.5037, 0.5778], ["C", 0.9974, 0.833, 0.5778], ["C", 0.9992, 0.3348, 0.5778], ["Si", 0.1663, 0.6666, 0.5366], ["Si", 0.3333, 1.0, 0.5363], ["Si", 0.1657, 0.1667, 0.5366], ["Si", 0.3317, 0.499, 0.5365], ["Si", 0.4995, 0.8335, 0.5366], ["Si", 0.4999, 0.3341, 0.5358], ["Si", 0.6676, 0.6676, 0.5365], ["Si", 0.8332, 0.0006, 0.5366], ["Si", 0.6671, 0.1673, 0.5365], ["Si", 0.8333, 0.5011, 0.5367], ["Si", 0.999, 0.8329, 0.5368], ["Si", 0.0, 0.3335, 0.5368], ["C", 0.1667, 0.5, 0.5229], ["C", 0.3333, 0.8333, 0.5229], ["C", 0.1667, 1.0, 0.5229], ["C", 0.3333, 0.3333, 0.5229], ["C", 0.5, 0.6667, 0.5229], ["C", 0.5, 0.1667, 0.5229], ["C", 0.6667, 0.5, 0.5229], ["C", 0.8333, 0.8333, 0.5229], ["C", 0.6667, 1.0, 0.5229], ["C", 0.8333, 0.3333, 0.5229], ["C", 0.0, 0.6667, 0.5229], ["C", 0.0, 0.1667, 0.5229], ["Si", 0.1667, 0.5, 0.4821], ["Si", 0.3333, 0.8333, 0.4821], ["Si", 0.1667, 1.0, 0.4821], ["Si", 0.3333, 0.3333, 0.4821], ["Si", 0.5, 0.6667, 0.4821], ["Si", 0.5, 0.1667, 0.4821], ["Si", 0.6667, 0.5, 0.4821], ["Si", 0.8333, 0.8333, 0.4821], ["Si", 0.6667, 1.0, 0.4821], ["Si", 0.8333, 0.3333, 0.4821], ["Si", 0.0, 0.6667, 0.4821], ["Si", 0.0, 0.1667, 0.4821], ["C", 0.1667, 0.6667, 0.4685], ["C", 0.3333, 0.0, 0.4685], ["C", 0.1667, 0.1667, 0.4685], ["C", 0.3333, 0.5, 0.4685], ["C", 0.5, 0.8333, 0.4685], ["C", 0.5, 0.3333, 0.4685], ["C", 0.6667, 0.6667, 0.4685], ["C", 0.8333, 0.0, 0.4685], ["C", 0.6667, 0.1667, 0.4685], ["C", 0.8333, 0.5, 0.4685], ["C", 0.0, 0.8333, 0.4685], ["C", 0.0, 0.3333, 0.4685], ["Si", 0.1667, 0.6667, 0.4278], ["Si", 0.3333, 0.0, 0.4278], ["Si", 0.1667, 0.1667, 0.4278], ["Si", 0.3333, 0.5, 0.4278], ["Si", 0.5, 0.8333, 0.4278], ["Si", 0.5, 0.3333, 0.4278], ["Si", 0.6667, 0.6667, 0.4278], ["Si", 0.8333, 0.0, 0.4278], ["Si", 0.6667, 0.1667, 0.4278], ["Si", 0.8333, 0.5, 0.4278], ["Si", 0.0, 0.8333, 0.4278], ["Si", 0.0, 0.3333, 0.4278], ["C", 1.0, 0.5, 0.4144], ["C", 0.1667, 0.8333, 0.4144], ["C", 0.0, 0.0, 0.4144], ["C", 0.1667, 0.3333, 0.4144], ["C", 0.3333, 0.6667, 0.4144], ["C", 0.3333, 0.1667, 0.4144], ["C", 0.5, 0.5, 0.4144], ["C", 0.6667, 0.8333, 0.4144], ["C", 0.5, 1.0, 0.4144], ["C", 0.6667, 0.3333, 0.4144], ["C", 0.8333, 0.6667, 0.4144], ["C", 0.8333, 0.1667, 0.4144], ["Si", 1.0, 0.5, 0.3736], ["Si", 0.1667, 0.8333, 0.3736], ["Si", 0.0, 0.0, 0.3736], ["Si", 0.1667, 0.3333, 0.3736], ["Si", 0.3333, 0.6667, 0.3736], ["Si", 0.3333, 0.1667, 0.3736], ["Si", 0.5, 0.5, 0.3736], ["Si", 0.6667, 0.8333, 0.3736], ["Si", 0.5, 1.0, 0.3736], ["Si", 0.6667, 0.3333, 0.3736], ["Si", 0.8333, 0.6667, 0.3736], ["Si", 0.8333, 0.1667, 0.3736], ["C", 0.1667, 0.6667, 0.36], ["C", 0.3333, 0.0, 0.36], ["C", 0.1667, 0.1667, 0.36], ["C", 0.3333, 0.5, 0.36], ["C", 0.5, 0.8333, 0.36], ["C", 0.5, 0.3333, 0.36], ["C", 0.6667, 0.6667, 0.36], ["C", 0.8333, 0.0, 0.36], ["C", 0.6667, 0.1667, 0.36], ["C", 0.8333, 0.5, 0.36], ["C", 0.0, 0.8333, 0.36], ["C", 0.0, 0.3333, 0.36], ["H", 0.1667, 0.6667, 0.3369], ["H", 0.3333, 0.0, 0.3369], ["H", 0.1667, 0.1667, 0.3369], ["H", 0.3333, 0.5, 0.3369], ["H", 0.5, 0.8333, 0.3369], ["H", 0.5, 0.3333, 0.3369], ["H", 0.6667, 0.6667, 0.3369], ["H", 0.8333, 0.0, 0.3369], ["H", 0.6667, 0.1667, 0.3369], ["H", 0.8333, 0.5, 0.3369], ["H", 0.0, 0.8333, 0.3369], ["H", 0.0, 0.3333, 0.3369], ["Si", 0.0008, 0.504, 0.0023], ["Si", 0.1586, 0.8309, 0.0002], ["Si", 0.9972, 0.0036, 0.9989], ["Si", 0.1687, 0.3394, 0.9998], ["Si", 0.3354, 0.6709, 0.999], ["Si", 0.3372, 0.1703, 0.9994], ["Si", 0.5012, 0.5041, 0.0002], ["Si", 0.6664, 0.8393, 0.9991], ["Si", 0.4951, 0.0002, 0.9977], ["Si", 0.6694, 0.3388, 0.0009], ["Si", 0.8313, 0.6722, 0.0016], ["Si", 0.8332, 0.17, 0.9995], ["C", 0.1684, 0.6697, 0.0138], ["C", 0.3293, 0.0003, 0.0126], ["C", 0.1683, 0.1707, 0.012], ["C", 0.334, 0.5035, 0.0133], ["C", 0.4994, 0.8369, 0.0129], ["C", 0.5007, 0.3365, 0.0137], ["C", 0.6644, 0.671, 0.0136], ["C", 0.8332, 0.0043, 0.0134], ["C", 0.665, 0.1677, 0.0124], ["C", 0.8345, 0.5047, 0.0146], ["C", 0.9983, 0.8386, 0.014], ["C", 0.0006, 0.3356, 0.0135], ["Si", 0.1676, 0.6676, 0.0544], ["Si", 0.3326, 1.0, 0.0537], ["Si", 0.1671, 0.1672, 0.0536], ["Si", 0.3335, 0.5007, 0.0541], ["Si", 0.4999, 0.8341, 0.0537], ["Si", 0.4998, 0.3336, 0.0543], ["Si", 0.6659, 0.6676, 0.0543], ["Si", 0.8331, 0.0006, 0.054], ["Si", 0.666, 0.166, 0.0537], ["Si", 0.8334, 0.5007, 0.0548], ["Si", 1.0, 0.8348, 0.0544], ["Si", 0.0001, 0.3332, 0.0544], ["C", 0.1667, 0.5, 0.0677], ["C", 0.3333, 0.8333, 0.0677], ["C", 0.1667, 1.0, 0.0677], ["C", 0.3333, 0.3333, 0.0677], ["C", 0.5, 0.6667, 0.0677], ["C", 0.5, 0.1667, 0.0677], ["C", 0.6667, 0.5, 0.0677], ["C", 0.8333, 0.8333, 0.0677], ["C", 0.6667, 1.0, 0.0677], ["C", 0.8333, 0.3333, 0.0677], ["C", 0.0, 0.6667, 0.0677], ["C", 0.0, 0.1667, 0.0677], ["Si", 0.1667, 0.5, 0.1085], ["Si", 0.3333, 0.8333, 0.1085], ["Si", 0.1667, 1.0, 0.1085], ["Si", 0.3333, 0.3333, 0.1085], ["Si", 0.5, 0.6667, 0.1085], ["Si", 0.5, 0.1667, 0.1085], ["Si", 0.6667, 0.5, 0.1085], ["Si", 0.8333, 0.8333, 0.1085], ["Si", 0.6667, 1.0, 0.1085], ["Si", 0.8333, 0.3333, 0.1085], ["Si", 0.0, 0.6667, 0.1085], ["Si", 0.0, 0.1667, 0.1085], ["C", 0.1667, 0.6667, 0.1221], ["C", 0.3333, 0.0, 0.1221], ["C", 0.1667, 0.1667, 0.1221], ["C", 0.3333, 0.5, 0.1221], ["C", 0.5, 0.8333, 0.1221], ["C", 0.5, 0.3333, 0.1221], ["C", 0.6667, 0.6667, 0.1221], ["C", 0.8333, 0.0, 0.1221], ["C", 0.6667, 0.1667, 0.1221], ["C", 0.8333, 0.5, 0.1221], ["C", 0.0, 0.8333, 0.1221], ["C", 0.0, 0.3333, 0.1221], ["Si", 0.1667, 0.6667, 0.1628], ["Si", 0.3333, 0.0, 0.1628], ["Si", 0.1667, 0.1667, 0.1628], ["Si", 0.3333, 0.5, 0.1628], ["Si", 0.5, 0.8333, 0.1628], ["Si", 0.5, 0.3333, 0.1628], ["Si", 0.6667, 0.6667, 0.1628], ["Si", 0.8333, 0.0, 0.1628], ["Si", 0.6667, 0.1667, 0.1628], ["Si", 0.8333, 0.5, 0.1628], ["Si", 0.0, 0.8333, 0.1628], ["Si", 0.0, 0.3333, 0.1628], ["C", 1.0, 0.5, 0.1763], ["C", 0.1667, 0.8333, 0.1763], ["C", 0.0, 0.0, 0.1763], ["C", 0.1667, 0.3333, 0.1763], ["C", 0.3333, 0.6667, 0.1763], ["C", 0.3333, 0.1667, 0.1763], ["C", 0.5, 0.5, 0.1763], ["C", 0.6667, 0.8333, 0.1763], ["C", 0.5, 1.0, 0.1763], ["C", 0.6667, 0.3333, 0.1763], ["C", 0.8333, 0.6667, 0.1763], ["C", 0.8333, 0.1667, 0.1763], ["Si", 1.0, 0.5, 0.2171], ["Si", 0.1667, 0.8333, 0.2171], ["Si", 0.0, 0.0, 0.2171], ["Si", 0.1667, 0.3333, 0.2171], ["Si", 0.3333, 0.6667, 0.2171], ["Si", 0.3333, 0.1667, 0.2171], ["Si", 0.5, 0.5, 0.2171], ["Si", 0.6667, 0.8333, 0.2171], ["Si", 0.5, 1.0, 0.2171], ["Si", 0.6667, 0.3333, 0.2171], ["Si", 0.8333, 0.6667, 0.2171], ["Si", 0.8333, 0.1667, 0.2171], ["C", 0.1667, 0.6667, 0.2307], ["C", 0.3333, 0.0, 0.2307], ["C", 0.1667, 0.1667, 0.2307], ["C", 0.3333, 0.5, 0.2307], ["C", 0.5, 0.8333, 0.2307], ["C", 0.5, 0.3333, 0.2307], ["C", 0.6667, 0.6667, 0.2307], ["C", 0.8333, 0.0, 0.2307], ["C", 0.6667, 0.1667, 0.2307], ["C", 0.8333, 0.5, 0.2307], ["C", 0.0, 0.8333, 0.2307], ["C", 0.0, 0.3333, 0.2307], ["H", 0.1667, 0.6667, 0.2537], ["H", 0.3333, 0.0, 0.2537], ["H", 0.1667, 0.1667, 0.2537], ["H", 0.3333, 0.5, 0.2537], ["H", 0.5, 0.8333, 0.2537], ["H", 0.5, 0.3333, 0.2537], ["H", 0.6667, 0.6667, 0.2537], ["H", 0.8333, 0.0, 0.2537], ["H", 0.6667, 0.1667, 0.2537], ["H", 0.8333, 0.5, 0.2537], ["H", 0.0, 0.8333, 0.2537], ["H", 0.0, 0.3333, 0.2537], ["O", 0.0491, 0.6297, 0.7903], ["O", 0.315, 0.6522, 0.8547], ["Hf", 0.0826, 0.4572, 0.7758], ["O", 0.73, 0.5375, 0.9167], ["Hf", 0.9333, 0.6169, 0.94], ["O", 0.7928, 0.7391, 0.7497], ["O", 0.2124, 0.0287, 0.9089], ["Hf", 0.3587, 0.8479, 0.8291], ["O", 0.6505, 0.3426, 0.6253], ["O", 0.5524, 0.9595, 0.8438], ["Tm", 0.2983, 0.9132, 0.9342], ["O", 0.454, 0.0639, 0.6866], ["O", 0.0831, 0.7306, 0.91], ["O", 0.9754, 0.1699, 0.6767], ["Hf", 0.5006, 0.918, 0.7079], ["O", 0.4013, 0.4084, 0.6703], ["O", 0.8818, 0.8682, 0.6784], ["O", 0.1472, 0.3196, 0.6282], ["O", 0.8387, 0.8641, 0.9089], ["Hf", 0.8676, 0.1748, 0.7161], ["Hf", 0.4633, 0.6151, 0.8328], ["O", 0.1096, 0.9145, 0.7461], ["O", 0.3159, 0.9275, 0.7946], ["O", 0.359, 0.3558, 0.9196], ["Hf", 0.6338, 0.2825, 0.7156], ["O", 0.6614, 0.7613, 0.8503], ["Hf", 0.7071, 0.6843, 0.8886], ["O", 0.6751, 0.8554, 0.9643], ["O", 0.7342, 0.4428, 0.7414], ["Hf", 0.4876, 0.1679, 0.6483], ["O", 0.1851, 0.5121, 0.9127], ["O", 0.1317, 0.8043, 0.965], ["O", 0.5244, 0.6548, 0.9056], ["O", 0.2423, 0.6422, 0.7534], ["Hf", 0.2505, 0.0163, 0.7105], ["O", 0.8975, 0.0341, 0.8016], ["O", 0.3398, 0.6649, 0.9638], ["Hf", 0.8672, 0.9025, 0.8342], ["O", 0.121, 0.8215, 0.691], ["O", 0.16, 0.1415, 0.7785], ["Hf", 0.6366, 0.5239, 0.6541], ["O", 0.9545, 0.5232, 0.8612], ["O", 0.8809, 0.0032, 0.7335], ["O", 0.8422, 0.3147, 0.688], ["Hf", 0.7978, 0.9918, 0.9331], ["O", 0.4918, 0.5066, 0.7433], ["Hf", 0.531, 0.3464, 0.9374], ["O", 0.4331, 0.2023, 0.7315], ["O", 0.3314, 0.6574, 0.6255], ["Hf", 0.2023, 0.2558, 0.6746], ["O", 0.8406, 0.1685, 0.6277], ["Tm", 0.52, 0.3128, 0.8309], ["O", 0.9703, 0.3168, 0.746], ["Hf", 0.3743, 0.5454, 0.9338], ["O", 0.9931, 0.0139, 0.9637], ["O", 0.8339, 0.6775, 0.9669], ["O", 0.17, 0.3508, 0.9634], ["Hf", 0.0023, 0.3487, 0.937], ["O", 0.9342, 0.8124, 0.8039], ["O", 0.4741, 0.9924, 0.9631], ["Hf", 0.1673, 0.9603, 0.8687], ["O", 0.9892, 0.1798, 0.9171], ["O", 0.5689, 0.2378, 0.9068], ["O", 0.3657, 0.3995, 0.835], ["Hf", 0.5484, 0.0564, 0.8796], ["O", 0.7025, 0.966, 0.6889], ["O", 0.5053, 0.5246, 0.6242], ["O", 0.5708, 0.6334, 0.7948], ["O", 0.9859, 0.9887, 0.6268], ["Hf", 0.6672, 0.5314, 0.771], ["O", 0.8272, 0.6643, 0.6296], ["Hf", 0.4312, 0.6397, 0.7637], ["O", 0.6091, 0.3521, 0.6768], ["O", 0.1624, 0.8378, 0.6254], ["O", 0.6139, 0.6576, 0.6806], ["O", 0.3479, 0.8763, 0.8906], ["O", 0.3447, 0.1809, 0.624], ["O", 0.6466, 0.4918, 0.8634], ["O", 0.3444, 0.9111, 0.7327], ["Hf", 0.3331, 0.2935, 0.7546], ["O", 0.1764, 0.449, 0.6761], ["Hf", 0.1573, 0.6369, 0.8812], ["O", 0.6659, 0.1198, 0.7286], ["Hf", 0.9385, 0.6396, 0.8261], ["O", 0.3976, 0.7473, 0.6845], ["O", 0.2045, 0.2009, 0.7163], ["Hf", 0.0485, 0.8601, 0.6564], ["O", 0.4864, 0.3327, 0.7854], ["Tm", 0.1439, 0.2446, 0.8173], ["O", 0.8958, 0.4274, 0.9157], ["O", 0.9148, 0.7694, 0.8595], ["Hf", 0.9827, 0.3546, 0.6551], ["Hf", 0.7342, 0.8026, 0.7135], ["O", 0.0643, 0.0593, 0.8501], ["O", 0.6684, 0.8435, 0.626], ["Hf", 0.7527, 0.4032, 0.8828], ["Hf", 0.3811, 0.5923, 0.6609], ["O", 0.156, 0.7814, 0.8471], ["O", 0.0465, 0.3665, 0.813], ["O", 0.677, 0.0297, 0.9059], ["O", 0.2052, 0.0676, 0.6693], ["O", 0.8471, 0.1811, 0.9637], ["O", 0.7484, 0.5017, 0.8089], ["O", 0.2614, 0.4277, 0.7748], ["O", 0.6621, 0.2453, 0.8548], ["O", 0.3517, 0.1798, 0.9631], ["O", 0.9985, 0.5034, 0.9664], ["Hf", 0.9644, 0.955, 0.7683], ["Hf", 0.8178, 0.984, 0.6524], ["O", 0.673, 0.3538, 0.966], ["O", 0.3935, 0.7138, 0.8032], ["O", 0.4989, 0.5011, 0.9644], ["O", 0.509, 0.0242, 0.6258], ["Tm", 0.1658, 0.16, 0.9349], ["Hf", 0.1995, 0.8044, 0.7642], ["O", 0.3593, 0.0825, 0.8505], ["O", 0.5613, 0.8001, 0.7354], ["O", 0.9894, 0.4932, 0.6263]]}, "structure_after_r2scan": {"lattice_angstrom": [[9.228, 5.328, 0.0], [-9.228, 5.328, 0.0], [0.0, 0.0, 46.398]], "sites_fractional": [["Si", 0.9977, 0.4977, 0.5921], ["Si", 0.1723, 0.8389, 0.5903], ["Si", 0.9997, 0.9976, 0.5909], ["Si", 0.1654, 0.3339, 0.5918], ["Si", 0.3312, 0.668, 0.5898], ["Si", 0.334, 0.1708, 0.5894], ["Si", 0.4994, 0.5041, 0.5897], ["Si", 0.6647, 0.8324, 0.5903], ["Si", 0.5018, 0.0014, 0.5898], ["Si", 0.6643, 0.3354, 0.591], ["Si", 0.8355, 0.6663, 0.5919], ["Si", 0.8345, 0.1658, 0.5912], ["C", 0.1637, 0.6668, 0.5777], ["C", 0.3363, 0.0038, 0.5763], ["C", 0.1644, 0.1668, 0.5778], ["C", 0.3315, 0.5, 0.5769], ["C", 0.4997, 0.8338, 0.5768], ["C", 0.5001, 0.3372, 0.5765], ["C", 0.6693, 0.668, 0.5775], ["C", 0.8336, 0.9998, 0.5774], ["C", 0.6695, 0.1694, 0.5779], ["C", 0.8334, 0.5001, 0.578], ["C", 0.0011, 0.8331, 0.5775], ["C", 0.9995, 0.3331, 0.5778], ["Si", 0.1654, 0.6662, 0.5367], ["Si", 0.3337, 0.0004, 0.5361], ["Si", 0.1658, 0.1666, 0.5367], ["Si", 0.3326, 0.4994, 0.5364], ["Si", 0.4999, 0.8333, 0.5363], ["Si", 0.5001, 0.3341, 0.5362], ["Si", 0.6675, 0.6668, 0.5366], ["Si", 0.8335, 0.0001, 0.5365], ["Si", 0.6676, 0.1675, 0.5367], ["Si", 0.8333, 0.4999, 0.5369], ["Si", 0.9998, 0.8328, 0.5366], ["Si", 0.9998, 0.3332, 0.5368], ["C", 0.1667, 0.5, 0.5229], ["C", 0.3333, 0.8333, 0.5229], ["C", 0.1667, 1.0, 0.5229], ["C", 0.3333, 0.3333, 0.5229], ["C", 0.5, 0.6667, 0.5229], ["C", 0.5, 0.1667, 0.5229], ["C", 0.6667, 0.5, 0.5229], ["C", 0.8333, 0.8333, 0.5229], ["C", 0.6667, 1.0, 0.5229], ["C", 0.8333, 0.3333, 0.5229], ["C", 0.0, 0.6667, 0.5229], ["C", 0.0, 0.1667, 0.5229], ["Si", 0.1667, 0.5, 0.4821], ["Si", 0.3333, 0.8333, 0.4821], ["Si", 0.1667, 1.0, 0.4821], ["Si", 0.3333, 0.3333, 0.4821], ["Si", 0.5, 0.6667, 0.4821], ["Si", 0.5, 0.1667, 0.4821], ["Si", 0.6667, 0.5, 0.4821], ["Si", 0.8333, 0.8333, 0.4821], ["Si", 0.6667, 1.0, 0.4821], ["Si", 0.8333, 0.3333, 0.4821], ["Si", 0.0, 0.6667, 0.4821], ["Si", 0.0, 0.1667, 0.4821], ["C", 0.1667, 0.6667, 0.4685], ["C", 0.3333, 0.0, 0.4685], ["C", 0.1667, 0.1667, 0.4685], ["C", 0.3333, 0.5, 0.4685], ["C", 0.5, 0.8333, 0.4685], ["C", 0.5, 0.3333, 0.4685], ["C", 0.6667, 0.6667, 0.4685], ["C", 0.8333, 0.0, 0.4685], ["C", 0.6667, 0.1667, 0.4685], ["C", 0.8333, 0.5, 0.4685], ["C", 0.0, 0.8333, 0.4685], ["C", 0.0, 0.3333, 0.4685], ["Si", 0.1667, 0.6667, 0.4278], ["Si", 0.3333, 0.0, 0.4278], ["Si", 0.1667, 0.1667, 0.4278], ["Si", 0.3333, 0.5, 0.4278], ["Si", 0.5, 0.8333, 0.4278], ["Si", 0.5, 0.3333, 0.4278], ["Si", 0.6667, 0.6667, 0.4278], ["Si", 0.8333, 0.0, 0.4278], ["Si", 0.6667, 0.1667, 0.4278], ["Si", 0.8333, 0.5, 0.4278], ["Si", 0.0, 0.8333, 0.4278], ["Si", 0.0, 0.3333, 0.4278], ["C", 1.0, 0.5, 0.4144], ["C", 0.1667, 0.8333, 0.4144], ["C", 0.0, 0.0, 0.4144], ["C", 0.1667, 0.3333, 0.4144], ["C", 0.3333, 0.6667, 0.4144], ["C", 0.3333, 0.1667, 0.4144], ["C", 0.5, 0.5, 0.4144], ["C", 0.6667, 0.8333, 0.4144], ["C", 0.5, 1.0, 0.4144], ["C", 0.6667, 0.3333, 0.4144], ["C", 0.8333, 0.6667, 0.4144], ["C", 0.8333, 0.1667, 0.4144], ["Si", 1.0, 0.5, 0.3736], ["Si", 0.1667, 0.8333, 0.3736], ["Si", 0.0, 0.0, 0.3736], ["Si", 0.1667, 0.3333, 0.3736], ["Si", 0.3333, 0.6667, 0.3736], ["Si", 0.3333, 0.1667, 0.3736], ["Si", 0.5, 0.5, 0.3736], ["Si", 0.6667, 0.8333, 0.3736], ["Si", 0.5, 1.0, 0.3736], ["Si", 0.6667, 0.3333, 0.3736], ["Si", 0.8333, 0.6667, 0.3736], ["Si", 0.8333, 0.1667, 0.3736], ["C", 0.1667, 0.6667, 0.36], ["C", 0.3333, 0.0, 0.36], ["C", 0.1667, 0.1667, 0.36], ["C", 0.3333, 0.5, 0.36], ["C", 0.5, 0.8333, 0.36], ["C", 0.5, 0.3333, 0.36], ["C", 0.6667, 0.6667, 0.36], ["C", 0.8333, 0.0, 0.36], ["C", 0.6667, 0.1667, 0.36], ["C", 0.8333, 0.5, 0.36], ["C", 0.0, 0.8333, 0.36], ["C", 0.0, 0.3333, 0.36], ["H", 0.1667, 0.6667, 0.3369], ["H", 0.3333, 0.0, 0.3369], ["H", 0.1667, 0.1667, 0.3369], ["H", 0.3333, 0.5, 0.3369], ["H", 0.5, 0.8333, 0.3369], ["H", 0.5, 0.3333, 0.3369], ["H", 0.6667, 0.6667, 0.3369], ["H", 0.8333, 0.0, 0.3369], ["H", 0.6667, 0.1667, 0.3369], ["H", 0.8333, 0.5, 0.3369], ["H", 0.0, 0.8333, 0.3369], ["H", 0.0, 0.3333, 0.3369], ["Si", 0.001, 0.4992, 0.0023], ["Si", 0.1584, 0.8263, 1.0], ["Si", 0.9973, 0.9987, 0.9992], ["Si", 0.1692, 0.3342, 0.9999], ["Si", 0.3356, 0.6676, 0.9985], ["Si", 0.3368, 0.1661, 0.9999], ["Si", 0.5021, 0.4992, 0.0003], ["Si", 0.6668, 0.8344, 0.9993], ["Si", 0.4963, 0.9973, 0.9983], ["Si", 0.6696, 0.3345, 0.0012], ["Si", 0.8321, 0.6672, 0.0011], ["Si", 0.8325, 0.1643, 0.9998], ["C", 0.1687, 0.6657, 0.0135], ["C", 0.3292, 0.9962, 0.0127], ["C", 0.1679, 0.1664, 0.0123], ["C", 0.3348, 0.5006, 0.0128], ["C", 0.4997, 0.8331, 0.0128], ["C", 0.5012, 0.3328, 0.0139], ["C", 0.6655, 0.6668, 0.0134], ["C", 0.8331, 0.9998, 0.0135], ["C", 0.6656, 0.1645, 0.0127], ["C", 0.8351, 0.5009, 0.0145], ["C", 0.9983, 0.8341, 0.0138], ["C", 0.0007, 0.3313, 0.0134], ["Si", 0.1677, 0.6669, 0.0543], ["Si", 0.3322, 0.999, 0.0538], ["Si", 0.1668, 0.1664, 0.0538], ["Si", 0.3337, 0.5004, 0.054], ["Si", 0.4998, 0.8332, 0.0536], ["Si", 0.5, 0.3331, 0.0544], ["Si", 0.6662, 0.6668, 0.0542], ["Si", 0.8331, 0.9998, 0.0541], ["Si", 0.6662, 0.1655, 0.0538], ["Si", 0.8335, 0.5002, 0.0548], ["Si", 0.9998, 0.8339, 0.0543], ["Si", 0.0, 0.3325, 0.0543], ["C", 0.1667, 0.5, 0.0677], ["C", 0.3333, 0.8333, 0.0677], ["C", 0.1667, 1.0, 0.0677], ["C", 0.3333, 0.3333, 0.0677], ["C", 0.5, 0.6667, 0.0677], ["C", 0.5, 0.1667, 0.0677], ["C", 0.6667, 0.5, 0.0677], ["C", 0.8333, 0.8333, 0.0677], ["C", 0.6667, 1.0, 0.0677], ["C", 0.8333, 0.3333, 0.0677], ["C", 0.0, 0.6667, 0.0677], ["C", 0.0, 0.1667, 0.0677], ["Si", 0.1667, 0.5, 0.1085], ["Si", 0.3333, 0.8333, 0.1085], ["Si", 0.1667, 1.0, 0.1085], ["Si", 0.3333, 0.3333, 0.1085], ["Si", 0.5, 0.6667, 0.1085], ["Si", 0.5, 0.1667, 0.1085], ["Si", 0.6667, 0.5, 0.1085], ["Si", 0.8333, 0.8333, 0.1085], ["Si", 0.6667, 1.0, 0.1085], ["Si", 0.8333, 0.3333, 0.1085], ["Si", 0.0, 0.6667, 0.1085], ["Si", 0.0, 0.1667, 0.1085], ["C", 0.1667, 0.6667, 0.1221], ["C", 0.3333, 0.0, 0.1221], ["C", 0.1667, 0.1667, 0.1221], ["C", 0.3333, 0.5, 0.1221], ["C", 0.5, 0.8333, 0.1221], ["C", 0.5, 0.3333, 0.1221], ["C", 0.6667, 0.6667, 0.1221], ["C", 0.8333, 0.0, 0.1221], ["C", 0.6667, 0.1667, 0.1221], ["C", 0.8333, 0.5, 0.1221], ["C", 0.0, 0.8333, 0.1221], ["C", 0.0, 0.3333, 0.1221], ["Si", 0.1667, 0.6667, 0.1628], ["Si", 0.3333, 0.0, 0.1628], ["Si", 0.1667, 0.1667, 0.1628], ["Si", 0.3333, 0.5, 0.1628], ["Si", 0.5, 0.8333, 0.1628], ["Si", 0.5, 0.3333, 0.1628], ["Si", 0.6667, 0.6667, 0.1628], ["Si", 0.8333, 0.0, 0.1628], ["Si", 0.6667, 0.1667, 0.1628], ["Si", 0.8333, 0.5, 0.1628], ["Si", 0.0, 0.8333, 0.1628], ["Si", 0.0, 0.3333, 0.1628], ["C", 1.0, 0.5, 0.1763], ["C", 0.1667, 0.8333, 0.1763], ["C", 0.0, 0.0, 0.1763], ["C", 0.1667, 0.3333, 0.1763], ["C", 0.3333, 0.6667, 0.1763], ["C", 0.3333, 0.1667, 0.1763], ["C", 0.5, 0.5, 0.1763], ["C", 0.6667, 0.8333, 0.1763], ["C", 0.5, 1.0, 0.1763], ["C", 0.6667, 0.3333, 0.1763], ["C", 0.8333, 0.6667, 0.1763], ["C", 0.8333, 0.1667, 0.1763], ["Si", 1.0, 0.5, 0.2171], ["Si", 0.1667, 0.8333, 0.2171], ["Si", 0.0, 0.0, 0.2171], ["Si", 0.1667, 0.3333, 0.2171], ["Si", 0.3333, 0.6667, 0.2171], ["Si", 0.3333, 0.1667, 0.2171], ["Si", 0.5, 0.5, 0.2171], ["Si", 0.6667, 0.8333, 0.2171], ["Si", 0.5, 1.0, 0.2171], ["Si", 0.6667, 0.3333, 0.2171], ["Si", 0.8333, 0.6667, 0.2171], ["Si", 0.8333, 0.1667, 0.2171], ["C", 0.1667, 0.6667, 0.2307], ["C", 0.3333, 0.0, 0.2307], ["C", 0.1667, 0.1667, 0.2307], ["C", 0.3333, 0.5, 0.2307], ["C", 0.5, 0.8333, 0.2307], ["C", 0.5, 0.3333, 0.2307], ["C", 0.6667, 0.6667, 0.2307], ["C", 0.8333, 0.0, 0.2307], ["C", 0.6667, 0.1667, 0.2307], ["C", 0.8333, 0.5, 0.2307], ["C", 0.0, 0.8333, 0.2307], ["C", 0.0, 0.3333, 0.2307], ["H", 0.1667, 0.6667, 0.2537], ["H", 0.3333, 0.0, 0.2537], ["H", 0.1667, 0.1667, 0.2537], ["H", 0.3333, 0.5, 0.2537], ["H", 0.5, 0.8333, 0.2537], ["H", 0.5, 0.3333, 0.2537], ["H", 0.6667, 0.6667, 0.2537], ["H", 0.8333, 0.0, 0.2537], ["H", 0.6667, 0.1667, 0.2537], ["H", 0.8333, 0.5, 0.2537], ["H", 0.0, 0.8333, 0.2537], ["H", 0.0, 0.3333, 0.2537], ["O", 0.0455, 0.5758, 0.7915], ["O", 0.3149, 0.6101, 0.8552], ["Hf", 0.0771, 0.4007, 0.7775], ["O", 0.7289, 0.5165, 0.9169], ["Hf", 0.9341, 0.6034, 0.9397], ["O", 0.7939, 0.6916, 0.7509], ["O", 0.2234, 0.0004, 0.911], ["Hf", 0.3635, 0.8032, 0.8298], ["O", 0.6493, 0.3391, 0.6261], ["O", 0.555, 0.9265, 0.8447], ["Tm", 0.3069, 0.8715, 0.9354], ["O", 0.4259, 0.977, 0.6854], ["O", 0.0828, 0.7064, 0.9081], ["O", 0.9718, 0.1473, 0.6772], ["Hf", 0.4968, 0.8524, 0.7069], ["O", 0.3914, 0.3888, 0.6717], ["O", 0.8892, 0.8571, 0.6777], ["O", 0.1623, 0.3398, 0.6275], ["O", 0.8386, 0.8442, 0.9086], ["Hf", 0.8556, 0.1254, 0.7176], ["Hf", 0.4666, 0.5695, 0.8341], ["O", 0.1055, 0.8543, 0.7464], ["O", 0.3215, 0.8767, 0.7941], ["O", 0.3574, 0.3389, 0.9197], ["Hf", 0.6132, 0.2193, 0.7145], ["O", 0.6646, 0.7275, 0.8501], ["Hf", 0.7062, 0.6603, 0.8895], ["O", 0.6744, 0.8442, 0.9644], ["O", 0.7129, 0.3767, 0.7407], ["Hf", 0.4216, 0.0921, 0.6502], ["O", 0.1852, 0.4896, 0.9135], ["O", 0.1322, 0.7963, 0.9647], ["O", 0.5241, 0.6336, 0.906], ["O", 0.2395, 0.5835, 0.756], ["Hf", 0.236, 0.9312, 0.7095], ["O", 0.9029, 0.9897, 0.802], ["O", 0.338, 0.664, 0.9626], ["Hf", 0.8748, 0.863, 0.8353], ["O", 0.0936, 0.7629, 0.6862], ["O", 0.1621, 0.0836, 0.7797], ["Hf", 0.5974, 0.4527, 0.6559], ["O", 0.9529, 0.4825, 0.8613], ["O", 0.8845, 0.9604, 0.7344], ["O", 0.8176, 0.2665, 0.6897], ["Hf", 0.7996, 0.9748, 0.9332], ["O", 0.4867, 0.4506, 0.7447], ["Hf", 0.5282, 0.3258, 0.9376], ["O", 0.4037, 0.1319, 0.7297], ["O", 0.3256, 0.6645, 0.6244], ["Hf", 0.1934, 0.2249, 0.6805], ["O", 0.8452, 0.1571, 0.6277], ["Tm", 0.5233, 0.2755, 0.8312], ["O", 0.9517, 0.2641, 0.7483], ["Hf", 0.3743, 0.528, 0.9346], ["O", 0.9939, 0.0043, 0.9639], ["O", 0.8349, 0.6654, 0.9663], ["O", 0.1725, 0.341, 0.9635], ["Hf", 0.0014, 0.3304, 0.9381], ["O", 0.9372, 0.768, 0.8049], ["O", 0.4783, 0.9899, 0.9637], ["Hf", 0.1723, 0.9158, 0.8717], ["O", 0.9896, 0.1627, 0.9176], ["O", 0.5679, 0.2164, 0.9075], ["O", 0.3653, 0.3535, 0.8358], ["Hf", 0.5442, 0.0282, 0.8789], ["O", 0.7032, 0.9243, 0.6899], ["O", 0.4988, 0.517, 0.6255], ["O", 0.5662, 0.5748, 0.796], ["O", 0.9899, 0.981, 0.627], ["Hf", 0.6647, 0.4785, 0.7706], ["O", 0.8451, 0.666, 0.628], ["Hf", 0.429, 0.5842, 0.7649], ["O", 0.5517, 0.2644, 0.6763], ["O", 0.1845, 0.8594, 0.6255], ["O", 0.6862, 0.5881, 0.6874], ["O", 0.3443, 0.8392, 0.89], ["O", 0.3392, 0.1791, 0.6244], ["O", 0.6433, 0.4624, 0.8636], ["O", 0.3245, 0.8256, 0.7306], ["Hf", 0.3293, 0.2382, 0.7557], ["O", 0.1555, 0.4178, 0.6778], ["Hf", 0.1542, 0.6002, 0.8807], ["O", 0.6477, 0.0601, 0.7284], ["Hf", 0.9366, 0.5956, 0.8266], ["O", 0.4326, 0.6887, 0.6813], ["O", 0.1916, 0.2005, 0.7208], ["Hf", 0.0203, 0.8155, 0.6528], ["O", 0.4874, 0.2787, 0.7857], ["Tm", 0.1474, 0.1971, 0.8178], ["O", 0.8963, 0.4099, 0.9164], ["O", 0.9127, 0.7261, 0.8608], ["Hf", 0.966, 0.3312, 0.6566], ["Hf", 0.7421, 0.7559, 0.7135], ["O", 0.0726, 0.0154, 0.8512], ["O", 0.6689, 0.8358, 0.6255], ["Hf", 0.7495, 0.3761, 0.884], ["Hf", 0.3359, 0.5368, 0.6531], ["O", 0.1578, 0.7423, 0.8464], ["O", 0.0422, 0.3134, 0.8148], ["O", 0.6707, 0.0048, 0.9069], ["O", 0.2174, 0.045, 0.6735], ["O", 0.8453, 0.1681, 0.9639], ["O", 0.7483, 0.4554, 0.809], ["O", 0.2564, 0.3702, 0.7776], ["O", 0.6666, 0.2167, 0.8559], ["O", 0.3506, 0.1755, 0.964], ["O", 0.9991, 0.4936, 0.9663], ["Hf", 0.9638, 0.9057, 0.769], ["Hf", 0.8181, 0.966, 0.6522], ["O", 0.6738, 0.3457, 0.9662], ["O", 0.4033, 0.671, 0.8043], ["O", 0.4997, 0.4916, 0.9645], ["O", 0.505, 0.0095, 0.6248], ["Tm", 0.1685, 0.137, 0.9341], ["Hf", 0.196, 0.7466, 0.7658], ["O", 0.3648, 0.0439, 0.8529], ["O", 0.56, 0.7407, 0.7354], ["O", 0.9869, 0.4786, 0.6277]]}, "definitions": "The barrier for holes is the channel's valence edge less the insulator's, and that for electrons is the insulator's conduction edge less the channel's. By our own rule, the glass's valence edge passes over one filled level for every 20 anions, which in oxides usually puts it 0.2 to 0.7 eV under the highest, and with nitrogen can put it further. Its conduction edge passes over up to as many empty levels that are spread over fewer than ten atoms.", "run_times": ["r²SCAN and HSE06 on the channel's crystal in our DFT code (8 atoms): 8 s on 16 vCPUs (Intel Xeon).", "melt, quench and vibrations of the glass with PET-MAD, 6 runs (106 atoms): 1,986 to 2,251 s each on 4 vCPUs (AMD EPYC).", "r²SCAN relaxation of the glass in our DFT code, 6 runs (106 atoms): 213 to 810 s each on 16 vCPUs (AMD EPYC, Intel Xeon).", "levels of the glass in our DFT code, once with HSE06 and twice with dielectric-dependent PBE0, 6 runs (106 atoms): 457 to 835 s each on 16 vCPUs (AMD EPYC, Intel Xeon).", "melt and quench of the insulator on the channel with PET-MAD, 10 runs (286 atoms): 1,159 to 1,837 s each on 16 vCPUs (AMD EPYC).", "r²SCAN relaxation of the stack in our DFT code, 10 runs (382 atoms): 309 to 1,079 s each on 16 vCPUs (AMD EPYC, Intel Xeon)."]}